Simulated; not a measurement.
{"formula": "Ba8Sr2In", "space_group": "P-1", "property": "relaxed structure and formation energy", "method": {"name": "r²SCAN", "program": "dft", "known_error": "On alloys and other crystals with few anions or none in our tests, it missed measured formation enthalpies by 0.05 eV per atom and volumes by 1.5% on average. Its competing phases and elements may have used any of our builds. Put on one zero, their energies agreed within 0.13 meV per atom in nine of ten, but about one magnetic run in fifty ended in another state."}, "notes": ["A learned potential took the relaxation's first steps, and DFT finished it. No distortion of lower symmetry was looked for, except any that an order of spins or orbitals brings, so the crystal may be unstable against one.", "The hull is built from a list of measured and predicted phases of these elements, in the same method. Most of those were relaxed by a learned potential and then loosely by DFT, which in a few left the potential's cell as it was.", "A label such as Ba1 counts that element's sites, in the structure's order.", "The formation energy is relative to bcc Ba, fcc Sr (ferromagnetic in r²SCAN, unlike the real metal; the moments lower that metal by about 8 meV per Sr atom) and tetragonal In.", "Our list of phases has no other structure of this formula, so none was compared."], "caution": "Some of these results are doubtful; see the notes after them.", "structure": {"cell": {"a": 6.796, "b": 7.906, "c": 12.429, "alpha": 85.34, "beta": 74.61, "gamma": 89.62}, "sites": [["Ba", "2i", 0.0897, 0.6274, 0.8528], ["Ba", "2i", 0.1541, 0.1409, 0.7022], ["Ba", "2i", 0.331, 0.2015, 0.3154], ["Ba", "2i", 0.4584, 0.7683, 0.0822], ["Sr", "2i", 0.2566, 0.6667, 0.4834], ["In", "1a", 0, 0, 0]], "relaxed_in": "r²SCAN", "before_relaxation": {"source": "a calculated one from the Alexandria database", "space_group": "C2/m", "cell": {"a": 22.607, "b": 6.533, "c": 8.404, "beta": 94.13}, "sites": [["Ba", "4i", 0.0854, 0, 0.3973], ["Ba", "4i", 0.153, 0, 0.8995], ["Ba", "4i", 0.3406, 0, 0.822], ["Ba", "4i", 0.4691, 0, 0.2277], ["Sr", "4i", 0.2776, 0, 0.3473], ["In", "2a", 0, 0, 0]]}}, "values": {"formation_energy_eV_per_atom": -0.1, "energy_above_hull_meV_per_atom": 41, "cohesive_energy_eV_per_atom": 2.13, "band_gap_eV": 0.0, "states_at_fermi_level_per_eV_per_atom": 0.71, "unenhanced_sommerfeld_coefficient_mJ_per_K2_per_mol_of_atoms": 1.68, "density_g_per_cm3": 3.59, "volume_Å3_per_atom": 58.33, "magnetic_order": "antiferromagnetic", "kind_of_order_is_decided_in_this_method": true, "net_moment_μB_per_formula_unit": 0.0, "dimensions_of_bonding": 3, "is_polar": false, "nearest_neighbours_Å": {"Ba–In": 3.56, "Ba–Ba": 3.92, "Ba–Sr": 4.27}, "neighbours": {"Ba1": "1 In at 3.56 Å, 9 Ba at 3.92 to 4.74 Å and 1 Sr at 4.41 Å", "Ba2": "1 In at 3.65 Å, 4 Sr at 4.27 to 4.75 Å and 7 Ba at 4.30 to 4.62 Å [anticuboctahedron]", "Ba3": "8 Ba at 4.12 to 5.08 Å and 4 Sr at 4.28 to 4.53 Å", "Ba4": "2 In at 3.93 and 3.97 Å, 11 Ba at 4.02 to 5.08 Å and 1 Sr at 4.81 Å", "Sr": "10 Ba at 4.27 to 4.81 Å and 2 Sr at 4.30 Å [anticuboctahedron]", "In": "8 Ba at 3.56 to 3.97 Å [cube]"}, "lowest_mixture_of_other_formulas": [{"formula": "Ba13Sr2", "space_group": "P-1", "share_of_atoms": 0.565, "formation_energy_eV_per_atom": -0.022, "structure_is_from": "Alexandria"}, {"formula": "Ba28In11", "space_group": "Imm2", "share_of_atoms": 0.322, "formation_energy_eV_per_atom": -0.395, "structure_is_by_analogy": true}, {"formula": "BaSr17", "space_group": "C2/m", "share_of_atoms": 0.113, "formation_energy_eV_per_atom": -0.006, "structure_is_by_analogy": true}], "energy_above_that_mixture_meV_per_atom": 41}, "notes_on_the_results": {"notes": ["The states at the Fermi level are averaged over about 0.1 eV. Its bands overlap so little that this average may be what gives it most of them, so they and the Sommerfeld coefficient are only rough.", "The crystal's relaxation began in space group C2/m with 11 atoms in the primitive cell, and didn't keep that symmetry.", "DFT often gives a metal weak moments that the real one lacks, so this one's may not be real.", "Any gap is under 0.05 eV, as the valence and conduction bands touch or nearly do."]}, "run_times": {"relaxation_and_ground_state": ["The learned potential PET-MAD, first guess at the structure, which DFT may not use (11 atoms): 9 s on 4 vCPUs (Intel Xeon).", "r²SCAN single point, 2 runs (11 atoms): 21 s (72 k-points, light settings) and 50 s (25 k-points, spin-polarised) on 4 vCPUs (AMD EPYC).", "r²SCAN single point, 17 runs (spin-polarised, light settings): from 19 s (11 atoms, 72 k-points) to 4.2 min (44 atoms, 24 k-points) on 16 vCPUs (AMD EPYC), summing to 16 min.", "r²SCAN relaxation, 6 runs (spin-polarised): from 37 s (11 atoms, 72 k-points, 2 steps) to 4.4 min (22 atoms, 98 k-points, 2 steps) on 16 vCPUs (AMD EPYC), summing to 11 min.", "r²SCAN single point with band energies (22 atoms, 98 k-points, bands at 139 k-points, spin-polarised): 5.8 min on 16 vCPUs (AMD EPYC).", "Together these used 9.0 vCPU-hours."]}}